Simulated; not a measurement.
{"film": "amorphous In–Ga oxide (In:Ga = 3:1)", "defect": "one added H", "method": "Plane-wave PAW DFT in VASP 6.6.1, with the potentials In_d, Ga_d_GW, Zn, O and H, at 450 eV, in a periodic amorphous cell of about 72 metal atoms, made self-consistent at the one k-point (¼, ¼, ¼). Each run begins with a rough one in PBEsol, which in a charged cell gives a BRMIX warning, as it starts from neutral atoms. Every run is a single point at a structure that r²SCAN relaxed in our DFT code, in a cell that a learned potential had quenched. A defect's structure is a minimum from a search about one site. It needn't be the lowest there, nor its charge the stable one. The cell has one defect for about 100 O, and a uniform background cancels any charge. Its O are matched to the perfect film's by the least movement, which also names any vacant site, and a distance from the defect is from the nearest of that site and its H. r²SCAN and LAK are meta-GGAs, and HSE06 is a screened hybrid. A shift is a core electron's binding energy, as XPS sees it, less its element's mean in the perfect cell. An initial-state shift has no hole, and is that of the depth of r²SCAN's 1s level, for the metals too. A shift with the hole comes from the cost in total energy of taking an electron from one atom's O 1s, In 3d, Ga 2p or Zn 2p shell and out of the cell, while the valence electrons relax, without spin, and the atoms and the other core electrons are held. That cost less the 1s level's depth is set against its mean over eight O, or two atoms of that metal, drawn at random from the perfect cell, and the difference is added to the initial-state shift. A defect's cell is aligned with the perfect one on the levels of the half of the atoms that lie furthest from the defect. The atoms described are any hydroxyl's O, the nearest metal to any H on metal and, where electrons are trapped, the nearby metal or pair of metals whose spheres gain most s electrons in r²SCAN. Beside an H, those must also match the metals that hold the electrons in our DFT code. If that leaves no O or no metal, the most changed one is added, which is that within 4 Å whose 1s level the defect moves most, up or down. In, Ga and Zn count as bonded to O within 2.65, 2.35 and 2.5 Å, and to H within 2.45, 2.2 and 2.25, and H to O within 1.3.", "film's_making": "The film is modelled by 8 cubic, periodic and stoichiometric cells of 180 atoms, with no surface and no hydrogen of their own. A learned potential cooled each from a melt, at 10 K/ps from 1,900 to 700 K, at no pressure. r²SCAN relaxed the cells to zero pressure, though a cube keeps a shear stress of about 1 GPa, and aged them: it put a vacancy (neutral, and +2) or a proton at each O, or a hydride beside each metal atom, relaxed, undid that and relaxed again, and kept any form that was over 0.04 eV lower with no O–O or metal–metal bond. A wider search can still find lower ones. A sputtered or ALD film isn't made so, and its structure may differ.", "known_errors": "An initial-state shift can have the wrong sign beside a defect: in our first 450 or so defects, r²SCAN's hole added 0.4 to 1.0 eV at a hydroxyl, and took 0.3 to 1.0 eV from a metal with trapped electrons, 0.2 ± 0.1 from a hydride's metal and 0.1 ± 0.2 from an O beside a vacancy. Beside a charged defect that was alone, with no free carriers, the shifts would be roughly 0.2 eV higher for each positive charge and lower for each negative one, which can be 100% of them, and that isn't added. The few drawn atoms leave the zero of the shifts with a hole unsure by about 0.04 eV, or 8% of a shift of 0.5 eV. In five defects' cells, a cutoff of 600 eV or four k-points moved r²SCAN's shifts by at most 0.01 eV, or 2% of their mean size. Between gases, such shifts were within about 5% of those of PySCF with all electrons, though each metal had only two or three gases. No larger cell was tried, and no second code has repeated a film.", "lab_check": "Against hydroxyls' measured O 1s shifts in eight crystalline hydroxides and oxyhydroxides, r²SCAN's were 14% (0.16 eV) off on average, mostly too small, which passes our bar of 25%. LAK's and HSE06's were 12% off. In amorphous InGaZnO₄, ZnGa₂O₄ and ZnAl₂O₄, seven separations of O 1s from a metal's line, less the same in that metal's own oxide, were 92% (0.23 eV) off in r²SCAN, which misses that bar, though the sources themselves scatter by 0.1 to 0.3 eV. The shifts of metal–metal bonds in GaSe and InSe had the right sign and were 33% too small, but are too few for a test. No shift at a vacancy or a hydride was checked.", "series": "XPS shifts: added H atoms in amorphous In–Ga oxide (In:Ga = 3:1)", "cell": {"name": "cell 7, site 149", "atoms_with_no_defect": "In54 Ga18 O108", "side_Å": 13.26, "film's_density_g/cm³": 6.51}, "charge": "+1", "hydrogen_is": "a hydroxyl", "atoms_within_4_Å_of_the_defect_or_described_below,_by_their_numbers_in_this_cell,_xyz_in_Å": "H 180: 0.00 0.00 0.00; O 85: -0.47 -0.86 0.07; O 166: 0.79 1.71 -0.46; Ga 62: 0.13 -1.82 1.68; In 3: -0.09 -1.90 -1.76; O 128: 1.91 -1.12 1.40; O 164: -2.28 1.09 -0.77; In 50: -1.13 2.69 -0.04; O 133: 0.09 -0.29 -2.96; In 43: -2.94 -0.31 0.70; In 49: 1.50 1.19 -2.38; O 149: -1.72 -1.68 2.26; O 127: -2.29 0.95 2.22; O 129: 1.82 -2.71 -1.64; In 19: -2.12 1.03 -2.80; O 160: 0.73 -3.49 0.88; O 81: 3.31 0.28 -1.73; O 153: 0.08 3.43 1.56; In 29: 3.45 -1.42 -0.56; In 9: 1.99 3.27 0.30; In 8: 3.26 0.31 2.08; O 148: 0.27 0.57 3.89; O 156: -0.16 2.42 -3.12", "atoms": [{"line": "O 1s of atom 85", "is": "a hydroxyl's O", "neighbours_(and_how_many_O_each_metal_has)": "Ga at 1.97 Å (5 O), In at 2.13 Å (4 O), In at 2.60 Å (6 O); H at 0.988 Å", "from_the_defect_Å": 0.99, "in_the_perfect_film": "Ga at 1.86 Å (5 O), In at 2.02 Å (4 O), In at 2.20 Å (6 O)", "moved_from_there_Å": 0.29, "initial-state_shift_in_r²SCAN_eV": 1.31, "of_which_the_change_from_the_perfect_film_eV": 1.62, "shift_with_the_hole_eV": {"r²SCAN": 1.99, "LAK": 2.12, "HSE06": 2.02}}, {"line": "In 3d of atom 3", "is": "the most changed metal within 4 Å", "neighbours": "O at 1.99, 2.01, 2.08 and 2.13 Å; nearest metal Ga at 3.14 Å", "from_the_defect_Å": 2.59, "in_the_perfect_film": "O at 2.02, 2.03, 2.05 and 2.10 Å; nearest metal Ga at 3.15 Å", "moved_from_there_Å": 0.22, "initial-state_shift_in_r²SCAN_eV": 0.71, "of_which_the_change_from_the_perfect_film_eV": 0.46, "shift_with_the_hole_eV": {"r²SCAN": 0.75, "LAK": 0.76, "HSE06": 0.79}}], "other_atoms_within_4_Å": {"columns": "the atom (and its neighbours), its distance from the defect in Å, its initial-state shift in r²SCAN, and the change in that from the perfect film, in eV", "rows": ["O 166 (In3) 1.94 -0.14 0.31", "Ga 62 (5 O) 2.48 0.60 0.34", "O 128 (In3Ga) 2.62 -0.01 0.03", "O 164 (In3) 2.64 0.21 0.19", "In 50 (5 O) 2.92 -0.16 0.10", "O 133 (In4) 2.98 0.44 0.08", "In 43 (6 O) 3.04 0.29 0.37", "In 49 (6 O) 3.06 -0.51 0.08", "O 149 (In2Ga2) 3.30 0.61 0.36", "O 127 (In3) 3.33 -0.13 0.16", "O 129 (In2Ga2) 3.66 1.04 0.11", "In 19 (6 O) 3.66 0.48 0.08", "O 160 (In2Ga2) 3.67 0.33 0.08", "O 81 (In3) 3.74 -0.10 0.02", "O 153 (In4) 3.76 -0.09 0.03", "In 29 (6 O) 3.78 0.24 0.02", "In 9 (6 O) 3.84 0.10 0.18", "In 8 (4 O) 3.88 0.18 -0.02", "O 148 (In3) 3.94 0.10 0.05", "O 156 (In4) 3.96 -0.03 0.05"]}, "initial-state_shifts_in_r²SCAN_of_the_cell's_107_O_other_than_a_hydroxyl's": {"mean_change_from_the_perfect_film_of_the_12_within_4_Å_eV": 0.12, "greatest_eV": {"here": 1.04, "at_the_same_sites_in_the_perfect_film": 0.94}, "number_over_+0.8_eV": {"here": 2, "at_the_same_sites_in_the_perfect_film": 2}}, "rough_addition_to_the_shifts_beside_the_defect_if_it_were_alone,_with_no_background_or_free_carriers,_as_a_point_charge_in_the_film's_calculated_static_permittivity_eV": 0.17, "mean_seconds_for_one_hole_on_16_vCPUs,_with_the_last_two_starting_from_r²SCAN's_orbitals": {"the start in PBEsol": 263, "r²SCAN": 436, "LAK": 684, "HSE06": 2512}, "run_times": ["r²SCAN ground state, with core levels and field gradients, in VASP, 2 runs (180 to 181 atoms): 654 to 1,353 s each on 16 vCPUs (Intel Xeon).", "single points with a core hole in r²SCAN, then LAK, then HSE06, in VASP, 2 runs (181 atoms): 3,795 to 3,995 s each on 16 vCPUs (AMD EPYC).", "LAK ground state, with core levels and field gradients, in VASP (181 atoms): 1,126 s on 16 vCPUs (AMD EPYC).", "HSE06 ground state, with core levels and field gradients, in VASP (181 atoms): 3,092 s on 16 vCPUs (AMD EPYC)."]}